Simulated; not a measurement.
{"formula": "Na2AmSe3", "space_group": "C2/m", "property": "relaxed structure and formation energy", "method": {"name": "r²SCAN+rVV10", "program": "dft", "known_error": "On compounds of Pa to Cm in our tests, with or without rVV10, it missed over 50 measured formation enthalpies by 0.07 to 0.08 eV per atom and 147 volumes by 2.2% on average."}, "notes": ["DFT took every step of the relaxation. No distortion of lower symmetry was looked for, except any that an order of spins or orbitals brings, so the crystal may be unstable against one.", "The values with spin–orbit coupling rest on a further run, with no atom moved and the spins started along c. All the others leave it out. With Pa to Cm we haven't tested the coupling's effect on the formation energy against measurement, and it can differ much between functionals and between programs.", "The hull is built from a list of measured and predicted phases of these elements, in the same method. Most of those were relaxed by a learned potential and then loosely by DFT, which in a few left the potential's cell as it was.", "In our tests the cohesive energies of Th to Cm missed by up to 1 eV per atom.", "The density takes Am's mass number as 243.", "The states at the Fermi level are averaged over about 0.1 eV.", "A label such as Na1 counts that element's sites, in the structure's order.", "Our list of phases has no other structure of this formula, so none was compared.", "Nearly all the compounds of Am from which the hull is built are copies of like elements' compounds, so a missing competing phase is likelier than usual.", "A partly filled 5f shell has several states in r²SCAN, and a calculation can end in one that is up to 0.1 eV per atom above the lowest, with another gap and another ranking of the magnetic orders. In our tests against measurement, r²SCAN bound trivalent americium too weakly, by about 0.8 eV for each Am atom, and tetravalent by 0.4. So it can make americium divalent where it really isn't.", "The moments on americium are the spins alone, without the orbital moment. In trivalent americium, the usual kind, the orbital moment cancels the spin, so americium may really have no moment.", "Americium has no stable isotope, so this crystal is radioactive.", "r²SCAN puts the filled 5f levels of americium too high and the empty ones too low, which can close a gap, and then makes its magnetic order unreliable.", "r²SCAN+rVV10 can give a metal moments that are too large, or that the real one lacks, and can choose the wrong order."], "caution": "Some of these results are doubtful; see the notes after them.", "values": {"formation_energy_eV_per_atom": -1.423, "energy_above_hull_meV_per_atom": 45, "cohesive_energy_eV_per_atom": 3.59, "band_gap_eV": 0.0, "states_at_fermi_level_per_eV_per_atom": 0.35, "unenhanced_sommerfeld_coefficient_mJ_per_K2_per_mol_of_atoms": 0.83, "density_g_per_cm3": 5.69, "volume_Å3_per_atom": 25.57, "magnetic_order": "ferromagnetic", "kind_of_order_is_decided_in_this_method": false, "net_moment_μB_per_formula_unit": 5.0, "formation_energy_with_spin_orbit_eV_per_atom": -1.464, "band_gap_with_spin_orbit_eV": 0.0, "states_at_fermi_level_with_spin_orbit_per_eV_per_atom": 0.41, "dimensions_of_bonding": 3, "is_polar": false, "nearest_neighbours_Å": {"Am–Se": 2.83, "Na–Se": 2.91}, "neighbours": {"Na1": "6 Se (2 at 2.91 and 4 at 3.06 Å) [NaSe₆ octahedron, angles 86 to 94°]", "Na2": "6 Se at 2.99 Å [NaSe₆ octahedron, angles 85 to 95°]", "Na3": "6 Se (2 at 2.96, 2 at 3.00 and 2 at 3.07 Å) [NaSe₆ octahedron, angles 85 to 96°]", "Am": "6 Se (4 at 2.83 and 2 at 2.84 Å) [AmSe₆ octahedron, angles 85 to 92°]", "Se1": "2 Am at 2.84 Å and 4 Na (1 at 2.91, 1 at 2.99 and 2 at 3.00 Å)", "Se2": "2 Am at 2.83 Å and 4 Na at 2.96 to 3.07 Å"}, "lowest_mixture_of_other_formulas": [{"formula": "NaAmSe2", "space_group": "R-3m", "share_of_atoms": 0.667, "formation_energy_eV_per_atom": -1.708, "structure_is_by_analogy": true}, {"formula": "Na2Se2", "space_group": "P6_3/mmc", "share_of_atoms": 0.333, "formation_energy_eV_per_atom": -0.987, "structure_is_from": "the Materials Project"}], "energy_above_that_mixture_meV_per_atom": 45}, "structure": {"cell": {"a": 7.24, "b": 12.534, "c": 7.182, "beta": 109.64}, "sites": [["Na", "2a", 0, 0, 0], ["Na", "2d", 0, 0.5, 0.5], ["Na", "4g", 0, 0.3393, 0], ["Am", "4h", 0, 0.1668, 0.5], ["Se", "4i", 0.2287, 0, 0.7348], ["Se", "8j", 0.2462, 0.1755, 0.2667]], "relaxed_in": "r²SCAN+rVV10", "before_relaxation": {"source": "a guess, made by putting other elements into another crystal's structure, with its cell estimated from like compounds, by learned potentials and a fit to DFT's volumes", "space_group": "C2/m", "cell": {"a": 7.278, "b": 12.614, "c": 7.305, "beta": 109.53}, "sites": [["Na", "2a", 0, 0, 0], ["Na", "2d", 0, 0.5, 0.5], ["Na", "4g", 0, 0.3398, 0], ["Am", "4h", 0, 0.1671, 0.5], ["Se", "4i", 0.2245, 0, 0.7325], ["Se", "8j", 0.2449, 0.1772, 0.2685]]}}, "notes_on_the_results": {"notes": ["Another state ties with parallel spins, which are shown by convention.", "Through their 6 Se, Na1 and Na3 each share edges with 8 Na and 4 Am, and corners with 2 Na (Na–Se–Na 174°) and 4 Am. Through its 6 Se, Na2 shares edges with 6 Na and 6 Am, and corners with 6 Na (Na–Se–Na 174°). Through its 6 Se, Am shares edges with 9 Na and 3 Am, and corners with 6 Na.", "The formation energy is relative to bcc Na, double hcp Am (antiferromagnetic in r²SCAN+rVV10, unlike the real metal) and trigonal Se.", "The relaxed crystal is itself among the listed phases, one built by analogy with a form of Na₂PuSe₃.", "The magnetic order is undecided, since the lowest states are too close to rank with confidence."]}, "run_times": {"relaxation_and_ground_state": ["r²SCAN+rVV10 single point (12 atoms, 36 k-points, spin-polarised): 45 s on 4 vCPUs (AMD EPYC).", "r²SCAN+rVV10 single point, 21 runs (spin-polarised): from 18 s (12 atoms, 120 k-points, light settings) to 2.5 min (24 atoms, 144 k-points) on 16 vCPUs, summing to 17 min.", "r²SCAN+rVV10 relaxation (12 atoms, 5×5×5 k-mesh, spin-polarised, 5 steps): 3.6 min on 16 vCPUs (Intel Xeon).", "r²SCAN+rVV10 single point with band energies, 3 runs (12 atoms, 288 k-points, spin-polarised): from 55 s (bands at 54 k-points) to 3.5 min (bands at 241 k-points) on 16 vCPUs, summing to 6.0 min.", "r²SCAN+rVV10 single point with density of states (12 atoms, 4×4×4 k-mesh, 8×8×8 k-mesh for the density of states, spin-polarised): 73 s on 16 vCPUs (Intel Xeon).", "r²SCAN+rVV10+SOC single point with density of states (12 atoms, 4×4×4 k-mesh, 8×8×8 k-mesh for the density of states): 3.5 min on 16 vCPUs (AMD EPYC).", "Together these used 8.5 vCPU-hours."]}}